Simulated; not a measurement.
{"formula": "Mg2CoTa2O8", "space_group": "C2/c", "property": "lattice thermal conductivity", "of": {"temperature_K": 600}, "method": {"name": "the phonons' Boltzmann equation with three-phonon, four-phonon and isotope scattering but none by spins, and wave-like tunnelling between branches, on forces from r²SCAN+U", "program": "The DFT code, phono3py 4.13 and FourPhonon 1.3, with our own scripts for the force constants", "known_error": "In our test of r²SCAN near 300 K on 44 crystals that are bonded in three dimensions, it lay typically 13% above single crystals' measured values and 50% above polycrystals', and one in ten was off by a factor of 2. None of those was a metal or a magnet, or held hydrogen."}, "notes": ["The crystal is taken as perfectly ordered, and any mixing of its elements on one kind of site, as in a solid solution, would usually lower the conductivity, and greatly if their masses differ widely.", "The conductivity is a mean over directions, for the perfect lattice as it is at 0 K, whether or not that survives to this temperature.", "The force constants were fitted to the forces in 70 randomly displaced supercells, with Born charges found by perturbation theory with PBEsol+U, on the crystal as relaxed in that, with a U of 3.32 eV on Co.", "The forces are those of the ferromagnetic state that was calculated, at 0 K. Heat that the spins carry is left out, and so is their scattering of phonons. That scattering would lower the lattice's part, above all where the spins are disordered. In our test at 300 K, MnF₂, MnO and MnTe, and NiO and Fe₂O₃ with a U, came out at 0.7 to 1.4 times their measured conductivities, but Cr₂O₃ at 3.4 times.", "The strongest bonds set the cubic forces' share, which says little of a loosely held atom.", "The carriers' medians are weighted by the heat that each mode carries, and that of the free path needn't be the product of the other two. These medians follow whichever modes still carry the heat, so more scattering can raise them.", "Branches are counted from the lowest at each wavevector.", "The phonons' mesh has 210 wavevectors, and a listed mode's share of the heat is that of all its equivalent wavevectors together. The modes nearest Γ also stand for the longer waves that the mesh misses, so their shares, and those of the lowest frequencies, depend on the mesh.", "Tunnelling between branches is in the conductivity, and is left out of the shares of the heat and of the medians.", "The heat capacity and the diffusivity too are the vibrations' alone.", "Wavevectors q are in the reciprocal axes of the conventional cell.", "The values leave out spin–orbit coupling.", "The remaining notes are on the crystal's structure and ground state.", "In our tests on oxides, the gap in r²SCAN with a U missed measured ones by 0.5 eV on average, and was about as often too wide as too narrow.", "r²SCAN+U can choose the wrong magnetic order, or give one to a crystal that really has none."], "caution": "The crystal's structure or ground state is in some doubt; see the notes after the results.", "structure": {"cell": {"a": 18.88, "b": 5.942, "c": 5.146, "beta": 89.99}, "sites": [["Mg", "8f", 0.228, 0.1421, 0.2459], ["Co", "4e", 0, 0.1453, 0.25], ["Ta", "8f", 0.1154, 0.3344, 0.7444], ["O", "8f", 0.0585, 0.1251, 0.5884], ["O", "8f", 0.0705, 0.3895, 0.0805], ["O", "8f", 0.1864, 0.3968, 0.4558], ["O", "8f", 0.1909, 0.1456, 0.8823]], "relaxed_in": "r²SCAN+U (U = 2.3 eV on Co)", "starting_structure": "a calculated one from the Materials Project"}, "values": {"conductivity_W_per_m_K": 2.8, "conductivity_by_axis_W_per_m_K": {"a": 2.5, "b": 2.6, "c": 3.3}, "isotopically_pure_conductivity_W_per_m_K": 2.8, "conductivity_in_100_nm_grains_W_per_m_K": 2.4, "conductivity_by_axis_within_one_100_nm_grain_W_per_m_K": {"a": 2.0, "b": 2.3, "c": 2.9}, "frequency_below_which_heat_is_carried_in_100_nm_grains_cm-1": {"50%": 69, "90%": 415}, "percent_of_heat_by_the_lowest_three_branches_in_100_nm_grains": 61, "lattice_thermal_diffusivity_mm2_per_s": 0.82, "isochoric_heat_capacity_MJ_per_m3_K": 3.43, "heat_carriers": {"median_free_path_nm": 15, "median_speed_km_per_s": 2.7, "median_lifetime_ps": 5.4, "percent_of_heat_capacity_that_carries_half_the_heat": 0.58}, "frequency_below_which_heat_is_carried_cm-1": {"50%": 58, "90%": 357}, "percent_of_heat_by_frequency_cm-1": {"0 to 100": 75, "100 to 200": 8, "200 to 300": 5, "300 to 400": 4, "400 to 500": 3, "500 to 600": 2, "over 600": 3}, "percent_of_heat_by_branch": {"1": 25, "2": 25, "3": 18, "4": 3, "5": 4, "6": 2, "7 to 78": 23}, "modes_that_carry_the_most_heat": [{"branch": 3, "at": "q = (1/3, 0, 0)", "equivalent_wavevectors": 2, "frequency_cm-1": 35, "speed_km_per_s": 5.8, "lifetime_ps": 28, "percent_of_heat": 6.5}, {"branch": 2, "at": "q = (0, 0, 1/7)", "equivalent_wavevectors": 2, "frequency_cm-1": 32, "speed_km_per_s": 3.3, "lifetime_ps": 22, "percent_of_heat": 3.2}, {"branch": 1, "at": "q = (1/3, 0, 0)", "equivalent_wavevectors": 2, "frequency_cm-1": 17, "speed_km_per_s": 3.0, "lifetime_ps": 47, "percent_of_heat": 3.0}, {"branch": 3, "at": "q = (0, 0, 1/7)", "equivalent_wavevectors": 2, "frequency_cm-1": 57, "speed_km_per_s": 5.7, "lifetime_ps": 6.1, "percent_of_heat": 2.6}, {"branch": 1, "at": "q = (0, 0, 1/7)", "equivalent_wavevectors": 2, "frequency_cm-1": 27, "speed_km_per_s": 2.8, "lifetime_ps": 24, "percent_of_heat": 2.5}, {"branch": 2, "at": "q = (1/3, 1/5, 0)", "equivalent_wavevectors": 4, "frequency_cm-1": 41, "speed_km_per_s": 3.0, "lifetime_ps": 11, "percent_of_heat": 2.5}, {"branch": 1, "at": "q = (1/3, 0, 1/7)", "equivalent_wavevectors": 2, "frequency_cm-1": 33, "speed_km_per_s": 2.8, "lifetime_ps": 27, "percent_of_heat": 2.4}, {"branch": 2, "at": "q = (0, 1/5, 0)", "equivalent_wavevectors": 2, "frequency_cm-1": 38, "speed_km_per_s": 3.2, "lifetime_ps": 13, "percent_of_heat": 2.2}], "heat_capacity_weighted_anharmonic_linewidth_percent_of_frequency": 3.9, "cubic_forces_at_classical_thermal_displacements_percent_of_harmonic": 21, "four_phonon_percent_of_heat_carrying_phonons_scattering": 10, "tunnelling_percent_of_conductivity": 29}, "ground_state": {"method": "r²SCAN+U", "program": "dft", "energy_above_hull_meV_per_atom": 17, "magnetic_order": "ferromagnetic", "kind_of_order_is_decided_in_this_method": false}, "notes_on_the_results": {"notes": ["The conductivity would be 8% higher without four-phonon scattering, and unchanged in the relaxation-time approximation.", "Our own correction for the longest sound waves, which phono3py's mesh samples poorly, gives 10% of the conductivity.", "The grains' walls are taken to scatter every phonon. The conductivity in grains includes 0.81 W/(m K) of tunnelling, which was calculated again with the walls' scattering added to the modes' widths. The values by axis within one grain include tunnelling.", "Tunnelling isn't calculated again for the mean values without four-phonon scattering and with one isotope of each element, but is held at 0.81 W/(m K).", "By the fitted force constants, the lowest optical mode at Γ is 83 cm⁻¹, moving the atoms mostly along c, with 84% of its kinetic energy on Ta and 13% on O; and the lowest mode of the waves that double the cell, at the zone-boundary point q = (1, 0, 0), is 47 cm⁻¹, moving the atoms mostly along c, with 66% of its kinetic energy on Ta, 17% on O and 15% on Co. A mode can be low because its atoms are heavy, so these shares needn't show which atom is held most loosely.", "A separate calculation of its harmonic spectrum, by frozen waves, found no imaginary mode at its own wavevectors.", "The remaining notes are on the crystal's structure and ground state.", "The magnetic order is undecided, since the lowest states are too close to rank with confidence.", "The gap depends on the order: in r²SCAN+U and on the same k-points, another state, with opposed spins and no net moment, has a gap that is 0.10 eV wider."]}, "run_times": {"this_property": ["Drawing of randomly displaced supercells: 3 s on 4 vCPUs (AMD EPYC).", "r²SCAN+U single point, 74 runs (spin-polarised): from 18 s (78 atoms, 4 k-points) to 5.9 min (130 atoms, 4 k-points) on 16 vCPUs, summing to 92 min.", "PBEsol+U single point, 2 runs (26 atoms, 36 k-points, spin-polarised): 18 to 23 s each on 4 vCPUs (Intel Xeon).", "PBEsol+U single point (26 atoms, 128 k-points, spin-polarised): 21 s on 16 vCPUs (Intel Xeon).", "PBEsol+U search for the lowest filling of the orbitals (26 atoms, 15 k-points, spin-polarised, light settings): 3.7 min on 4 vCPUs (Intel Xeon).", "PBEsol+U relaxation (26 atoms, 36 k-points, spin-polarised, 6 steps): 18 s on 16 vCPUs (Intel Xeon).", "PBEsol+U single point with band energies, 3 runs (26 atoms, 128 k-points, spin-polarised): from 12 s (bands at 17 k-points) to 31 s (bands at 62 k-points) on 16 vCPUs, summing to 71 s.", "PBEsol+U DFPT permittivity and Born charges with their ground state (26 atoms, 60 k-points, 288-point k-mesh for the field's response in a reduced basis, spin-polarised): 9.3 min on 32 vCPUs (Intel Xeon).", "phono3py and FourPhonon, phonon Boltzmann transport with three-phonon scattering and randomly sampled four-phonon processes, after a fit of force constants to given forces (26 atoms, 210 three-phonon q-points): 6.6 min on 16 vCPUs (AMD EPYC).", "Together these used 32 vCPU-hours."]}}